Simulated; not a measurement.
{"formula": "CeRh2Sn2", "space_group": "P4/nmm", "property": "Bader charges", "method": {"name": "r²SCAN, with Bader's analysis of the density", "program": "our DFT code", "known_error": "In our tests on over 100 crystals, our DFT code's and VASP's mean charges of an element differed by 0.01 e in the median, and by about 0.3 e at most, in perchlorates, where our DFT code's match a calculation with all the electrons."}, "notes": ["Sites are numbered by element in the order of the structure's list, and are given only where an element's atoms differ by 0.05 e or more.", "A Bader charge is not an oxidation state: in a salt it's usually smaller, and in an alloy it also counts how the atoms share the space.", "Our own script averages the atoms' charges, and gives any maximum of the density on a bond between two like atoms of a non-metal or metalloid to those atoms.", "The values leave out spin–orbit coupling.", "The remaining notes are on the crystal's structure and ground state.", "r²SCAN leaves the 4f electron of trivalent Ce at the Fermi level, which can make an insulator a metal. A partly filled 4f shell has several states in r²SCAN, and a calculation can end in one that is up to 0.1 eV per atom above the lowest.", "r²SCAN can give a metal moments that are too large, or that the real one lacks, and can choose the wrong order."], "caution": "Some of these results are doubtful; see the notes after them.", "structure": {"origin_choice": 2, "cell": {"a": 4.493, "c": 10.657}, "sites": [["Ce", "2c", 0.25, 0.25, 0.2499], ["Rh", "2a", 0.75, 0.25, 0], ["Rh", "2c", 0.25, 0.25, 0.6314], ["Sn", "2b", 0.75, 0.25, 0.5], ["Sn", "2c", 0.25, 0.25, 0.8721]], "relaxed_in": "r²SCAN", "starting_structure": "a calculated one from the Materials Project"}, "values": {"mean_charges_e": null}, "ground_state": {"method": "r²SCAN", "program": "our DFT code", "energy_above_hull_meV_per_atom": 0, "magnetic_order": "antiferromagnetic", "kind_of_order_is_decided_in_this_method": false}, "notes_on_the_results": {"notes": ["A run for this analysis departs from the ground state's: a moment differs by 2.01 μB. So one of the two isn't converged, or they are in different states. For that reason its figures, which follow, don't count as the crystal's values.", "Bader charges, in e, as each element's mean: Ce +1.59, Rh −1.02 and Sn +0.22.", "Where an element's atoms differ, their charges by site are: Rh1 −0.82 and Rh2 −1.21.", "The atoms' regions have mean volumes, in Å³, of: Ce 21.9, Rh 22.2 and Sn 20.6.", "The remaining notes are on the crystal's structure and ground state.", "The magnetic order is undecided, since the lowest states are too close to rank with confidence."]}, "run_times": {"this_property": ["Our DFT code, r²SCAN single point with Bader charges (20 atoms, 256 k-points, spin-polarised): 19 min on 16 vCPUs (AMD EPYC)."]}}